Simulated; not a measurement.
{"formula": "BaAu2SiSe3S", "space_group": "P1", "property": "dielectric response", "method": {"name": "r²SCAN perturbation theory for the field, and r²SCAN+rVV10 finite displacements for the vibrations, at 0 K", "program": "dft", "known_error": "In our tests against measurements, in r²SCAN, electronic permittivities over 5, in transition metals' compounds, were typically 16% too high (12 crystals), and static ones under 20 in those compounds were 13% off (10, mostly measured at room temperature)."}, "notes": ["In our tests on crystals that have gaps under 1.5 eV and no Pb or Bi, the electronic permittivity was up to 40% off.", "The indices and the reflectance, at normal incidence, hold well below the gap and above the vibrations, and the polarisability is by Clausius and Mossotti's relation. A single permittivity is a mean over directions, and the single index and the reflectance follow from the mean electronic permittivity. The principal indices are listed lowest first, and the birefringence is their spread.", "Tensors have x along a and y in the plane of a and b, and a Born tensor is that of the atom at its site's listed position, with a row for each direction of the field. An element's sites are numbered in the structure's order.", "The listed frequencies are harmonic, at Γ and transverse, with each degenerate set given once. Stability away from Γ wasn't calculated.", "The static permittivity is for a cell that keeps its shape, so it leaves out any part from a piezoelectric strain.", "The values leave out spin–orbit coupling."], "caution": "Some of these results are doubtful; see the notes after them.", "structure": {"cell": {"a": 6.518, "b": 6.527, "c": 6.517, "alpha": 74.21, "beta": 60.23, "gamma": 60.78}, "sites": [["Ba", "1a", 0, 0, 0], ["Au", "1a", 0.1731, 0.3166, 0.3244], ["Au", "1a", 0.8344, 0.6671, 0.6837], ["Si", "1a", 0.4877, 0.5002, 0.5113], ["Se", "1a", 0.4648, 0.5118, 0.1677], ["Se", "1a", 0.5375, 0.8301, 0.4942], ["Se", "1a", 0.8411, 0.1634, 0.5232], ["S", "1a", 0.1521, 0.4924, 0.8264]], "relaxed_in": "r²SCAN+rVV10", "starting_structure": "a calculated one from the Open Quantum Materials Database"}, "values": {"static_permittivity": 12.4, "electronic_permittivity": 6.6, "ionic_permittivity": 5.83, "refractive_index": 2.57, "principal_refractive_indices": [2.438, 2.541, 2.719], "birefringence": 0.281, "reflectance_below_the_gap": 0.193, "electronic_polarisability_Å3_per_formula_unit": 32.6, "static_permittivity_tensor": [[13.8, 0.9, -0.5], [0.9, 12.3, -2.5], [-0.5, -2.5, 11.3]], "electronic_permittivity_tensor": [[7.38, 0.05, -0.08], [0.05, 6.33, -0.23], [-0.08, -0.23, 6.08]], "born_charges_e": [{"site": "Ba", "mean": 2.9, "tensor": [[2.24, -0.04, 0], [-0.05, 3.19, 0.17], [0.03, 0.19, 3.27]]}, {"site": "Au1", "mean": 0.44, "tensor": [[0.82, 0.15, -0.23], [0.16, 0.26, -0.33], [-0.23, -0.3, 0.24]]}, {"site": "Au2", "mean": 0.51, "tensor": [[0.87, -0.14, 0.1], [-0.19, 0.29, -0.3], [0.1, -0.28, 0.37]]}, {"site": "Si", "mean": 2.58, "tensor": [[3.37, -0.05, -0.06], [-0.07, 2.23, 0.53], [0.04, 0.5, 2.16]]}, {"site": "Se1", "mean": -1.55, "tensor": [[-1.77, 0.15, -0.57], [0.19, -1.35, -0.01], [-0.11, -0.01, -1.51]]}, {"site": "Se2", "mean": -1.57, "tensor": [[-1.72, -0.57, 0.18], [-0.06, -1.67, -0.02], [0.21, 0, -1.32]]}, {"site": "Se3", "mean": -1.54, "tensor": [[-1.77, 0.59, -0.15], [0.13, -1.6, -0.02], [-0.25, -0.01, -1.25]]}, {"site": "S", "mean": -1.78, "tensor": [[-2.04, -0.09, 0.73], [-0.12, -1.35, -0.03], [0.2, -0.08, -1.94]]}], "infrared_active_frequencies_cm-1": [29, 33, 48, 60, 68, 84, 87, 109, 111, 119, 138, 157, 178, 193, 204, 226, 253, 313, 392, 408, 483], "permittivity_that_each_adds": [1.73, 1.39, 0.04, 0.22, 0.17, 0.0, 0.52, 0.34, 0.43, 0.11, 0.07, 0.0, 0.16, 0.02, 0.03, 0.05, 0.02, 0.03, 0.24, 0.12, 0.13], "other_optical_frequencies_cm-1": [], "highest_polar_longitudinal_frequency_cm-1": 498}, "ground_state": {"method": "r²SCAN+rVV10", "program": "dft", "energy_above_hull_meV_per_atom": 46, "magnetic_order": "none"}, "notes_on_the_results": {"notes": ["The least direct gap is only 1.29 eV in r²SCAN+rVV10, whose gaps are usually too narrow, so the electronic permittivity and the figures that grow with it may be too large. In our tests r²SCAN's ε∞ was 7% above measurement in GaAs, but 29% in Cu₂O, whose band edge has d states.", "Of the 5.83 that the ions add to the mean permittivity, 1.73 comes from the vibration at 29 cm⁻¹ (kinetic energy 55% Ba, 21% Au and 20% Se), 1.39 from that at 33 cm⁻¹ (49% Ba, 26% Au and 23% Se) and 0.52 from that at 87 cm⁻¹ (49% Se, 17% Au, 15% Ba and 12% Si). The polar vibrations' mean frequency, weighted by what each adds and taken over inverse squares, is 40 cm⁻¹.", "The lowest optical vibration's kinetic energy is 55% Ba, 21% Au and 20% Se, and the highest one's 62% Si and 36% S.", "The remaining notes are on the crystal's structure and ground state.", "At its size, the gap in r²SCAN+rVV10 is typically 20 to 40% too narrow, by our tests, and can be under half the real one."]}, "run_times": {"this_property": ["r²SCAN+rVV10 finite-difference Γ-point phonons with their ground state (8 atoms, 5×5×5 k-mesh): 3.8 min on 16 vCPUs (AMD EPYC).", "r²SCAN DFPT permittivity and Born charges with their ground state (8 atoms, 5×5×5 k-mesh, further k-points of its own for the field's response): 67 s on 16 vCPUs (AMD EPYC).", "Together these used 79 vCPU-minutes."]}}